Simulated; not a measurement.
{"formula": "TiTa2Mo", "space_group": "Immm", "property": "relaxed structure and formation energy", "method": {"name": "r²SCAN", "program": "dft", "known_error": "On alloys and other crystals with few anions or none in our tests, it missed measured formation enthalpies by 0.05 eV per atom and volumes by 1.5% on average. Its competing phases and elements may have used any of our builds. Put on one zero, their energies agreed within 0.13 meV per atom in nine of ten, but about one magnetic run in fifty ended in another state."}, "notes": ["A learned potential took the relaxation's first steps, and DFT finished it. No distortion of lower symmetry was looked for, except any that an order of spins or orbitals brings, so the crystal may be unstable against one.", "The values with spin–orbit coupling rest on a further run, with no atom moved. All the others leave it out.", "The hull is built from a list of measured and predicted phases of these elements, in the same method. Most of those were relaxed by a learned potential and then loosely by DFT, which in a few left the potential's cell as it was.", "In our tests the cohesive energies of 22 transition metals missed by 0.4 eV per atom on average, and a compound carries its elements' errors in proportion.", "The states at the Fermi level are averaged over about 0.1 eV.", "The formation energy is relative to ω-Ti (lower in r²SCAN than its usual form), bcc Ta and bcc Mo.", "Our list of phases has no other structure of this formula, so none was compared."], "values": {"formation_energy_eV_per_atom": -0.067, "energy_above_hull_meV_per_atom": 52, "cohesive_energy_eV_per_atom": 6.62, "band_gap_eV": 0.0, "states_at_fermi_level_per_eV_per_atom": 1.01, "unenhanced_sommerfeld_coefficient_mJ_per_K2_per_mol_of_atoms": 2.38, "density_g_per_cm3": 12.26, "volume_Å3_per_atom": 17.12, "magnetic_order": "none", "formation_energy_with_spin_orbit_eV_per_atom": -0.07, "band_gap_with_spin_orbit_eV": 0.0, "states_at_fermi_level_with_spin_orbit_per_eV_per_atom": 1.0, "dimensions_of_bonding": 3, "is_polar": false, "nearest_neighbours_Å": {"Ta–Mo": 2.69, "Ti–Mo": 2.82}, "neighbours": {"Ti": "4 Mo at 2.82 Å, 8 Ta (4 at 2.91 and 4 at 3.16 Å) and 2 Ti at 3.25 Å", "Ta": "4 Mo (2 at 2.69 and 2 at 3.34 Å), 6 Ta (4 at 2.84 and 2 at 3.25 Å) and 4 Ti (2 at 2.91 and 2 at 3.16 Å)", "Mo": "8 Ta (4 at 2.69 and 4 at 3.34 Å), 4 Ti at 2.82 Å and 2 Mo at 3.25 Å"}, "lowest_mixture_of_other_formulas": [{"formula": "Ta2Mo", "space_group": "I4/mmm", "share_of_atoms": 0.75, "formation_energy_eV_per_atom": -0.158, "structure_is_from": "Alexandria"}, {"formula": "Ti", "share_of_atoms": 0.25}], "energy_above_that_mixture_meV_per_atom": 52}, "structure": {"cell": {"a": 3.246, "b": 4.624, "c": 9.123}, "sites": [["Ti", "2a", 0, 0, 0], ["Ta", "4j", 0.5, 0, 0.2643], ["Mo", "2c", 0.5, 0.5, 0]], "relaxed_in": "r²SCAN", "before_relaxation": {"source": "a calculated one, made by putting other elements into a structure from the Materials Project or the Crystallography Open Database and relaxing it with the learned potential PET-OMat", "space_group": "Immm", "cell": {"a": 3.265, "b": 4.624, "c": 9.17}, "sites": [["Ti", "2a", 0, 0, 0], ["Ta", "4j", 0.5, 0, 0.2645], ["Mo", "2c", 0.5, 0.5, 0]]}}, "notes_on_the_results": {"notes": ["No lower state came from starting with parallel or opposed spins."]}, "run_times": {"relaxation_and_ground_state": ["The learned potential PET-MAD, first guess at the structure, which DFT may not use (4 atoms): 11 s on 4 vCPUs (Intel Xeon).", "r²SCAN single point, 17 runs: from 3 s (4 atoms, 512 k-points, light settings) to 39 s (8 atoms, 240 k-points, spin-polarised, light settings) on 4 vCPUs, summing to 3.0 min.", "r²SCAN relaxation, 2 runs (4 atoms, 7 steps): 10 s (540 k-points) and 39 s (3,000 k-points) on 4 vCPUs.", "r²SCAN single point with band energies (4 atoms, 648 k-points, bands at 478 k-points): 18 s on 4 vCPUs (Intel Xeon Platinum 8488C).", "r²SCAN single point with density of states (4 atoms, 3,087 k-points): 31 s on 4 vCPUs (Intel Xeon Platinum 8488C).", "r²SCAN+SOC single point with density of states (4 atoms, 3,087 k-points): 76 s on 4 vCPUs (AMD EPYC 9R14).", "Together these used 25 vCPU-minutes."]}}